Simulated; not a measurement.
{"formula": "Rb3NpSe4", "space_group": "P2/c", "property": "Bader charges", "method": {"name": "r²SCAN+rVV10, with Bader's analysis of the density", "program": "our DFT code", "known_error": "In our tests on over 100 crystals, our DFT code's and VASP's mean charges of an element differed by 0.01 e in the median, and by about 0.3 e at most, in perchlorates, where our DFT code's match a calculation with all the electrons."}, "notes": ["Sites are numbered by element in the order of the structure's list, and are given only where an element's atoms differ by 0.05 e or more.", "A Bader charge is not an oxidation state: in a salt it's usually smaller, and in an alloy it also counts how the atoms share the space.", "Our own script averages the atoms' charges, and gives any maximum of the density on a bond between two like atoms of a non-metal or metalloid to those atoms.", "The values leave out spin–orbit coupling.", "The remaining notes are on the crystal's structure and ground state.", "A partly filled 5f shell has several states in r²SCAN, and a calculation can end in one that is up to 0.1 eV per atom above the lowest, with another gap and another ranking of the magnetic orders.", "The ground state's moments on neptunium are the spins alone, without the orbital moments that spin–orbit coupling brings. The real moments on neptunium, and their order, may be quite different, or they may vanish.", "r²SCAN puts the filled 5f levels of neptunium too high and the empty ones too low, so the real gap may be much wider than r²SCAN's.", "r²SCAN+rVV10 can choose the wrong magnetic order, or give one to a crystal that really has none."], "values": {"mean_charges_e": {"Rb": 0.79, "Np": 1.88, "Se": -1.06}, "charges_of_unlike_sites_e": {"Se1": -1.11, "Se2": -1.02}, "mean_basin_volumes_Å3": {"Rb": 29.8, "Np": 20.2, "Se": 41.3}}, "structure": {"cell": {"a": 8.353, "b": 9.355, "c": 7.5, "beta": 109.37}, "sites": [["Rb", "2e", 0, 0.1079, 0.25], ["Rb", "2e", 0, 0.6098, 0.25], ["Rb", "2f", 0.5, 0.3895, 0.25], ["Np", "2f", 0.5, 0.8843, 0.25], ["Se", "4g", 0.283, 0.3168, 0.5479], ["Se", "4g", 0.3144, 0.1007, 1.0012]], "relaxed_in": "r²SCAN+rVV10", "starting_structure": "a calculated one from the Alexandria database"}, "ground_state": {"method": "r²SCAN+rVV10", "program": "our DFT code", "energy_above_hull_meV_per_atom": 57, "magnetic_order": "antiferromagnetic"}, "run_times": {"this_property": ["Our DFT code, r²SCAN+rVV10 single point with Bader charges (32 atoms, 36 k-points, spin-polarised): 4.3 min on 16 vCPUs (Intel Xeon)."]}}